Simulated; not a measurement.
{"formula": "Ga2TeSe4", "space_group": "I4/m", "property": "surface energy and band edges", "of": {"face": "(1 1 0)", "termination": "half a plane of Te, with Se at 0.83 Å beneath it as cut"}, "method": {"name": "r²SCAN+rVV10 on a slab, with HSE06 for the band edges that are marked so", "program": "dft", "known_error": "In our tests on ten faces, ionisation energies were on average 0.4 eV off in HSE06 and 0.8 in r²SCAN, and up to 1.1 and 1.7 too low (MgO), and seven faces' affinities 0.3 and 0.4 eV off on average, and up to 0.9 and 1.2; the surface energy is untested."}, "notes": ["The band edges are the crystal's own, and leave out the face's states in the gap.", "The cut leaves half of one plane on each side, and a face that ends in a whole plane can have very different values.", "The cut breaks 5.9 Te–Se (2.83 Å) bonds per nm², for the two new faces together.", "The slab is bare and stoichiometric. A learned potential (PET-OMat) chose its cut and starting positions, from which r²SCAN+rVV10 relaxed it, with its middle held. A reconstruction may have been missed.", "The values leave out spin–orbit coupling.", "The remaining notes are on the crystal's structure and ground state.", "The gap in r²SCAN+rVV10 is typically 20 to 30% too narrow, by our tests."], "values": {"surface_energy_J_per_m2": 0.37, "ionisation_energy_eV": 5.38, "electron_affinity_eV": 3.65, "ionisation_energy_hse06_eV": 5.68, "electron_affinity_hse06_eV": 3.48, "gap_at_face_eV": 1.57, "empty_surface_states_below_conduction_bottom_eV": 0.15, "tensile_surface_stress_averaged_over_directions_N_per_m": 0.0, "outer_atoms_move_out_from_slab_middle_A": {"Te": -0.39}}, "structure": {"cell": {"a": 7.509, "c": 6.402}, "sites": [["Ga", "4d", 0, 0.5, 0.25], ["Te", "2a", 0, 0, 0], ["Se", "8h", 0.1769, 0.3329, 0]], "relaxed_in": "r²SCAN+rVV10", "starting_structure": "a calculated one, made by putting other elements into a structure from the Materials Project or the Crystallography Open Database and relaxing it with the learned potential PET-OMat", "slab": {"atoms": 56, "thickness_A": 21.2, "surface_cell": {"a": 6.4, "b": 10.62, "gamma": 90.0}}}, "ground_state": {"method": "r²SCAN+rVV10", "program": "dft", "energy_above_hull_meV_per_atom": 0, "magnetic_order": "none"}, "run_times": {"this_property": ["The learned potential PET-OMat, first guess at the structure, which DFT may not use (7 atoms): 7 s on 4 vCPUs (AMD EPYC).", "The learned potential PET-OMat, screening and relaxations of candidate slabs, 3 runs (at most 128 atoms): from 47 s (1 face) to 4.0 min (13 faces) on 16 vCPUs, summing to 5.8 min.", "r²SCAN+rVV10 relaxation in a fixed cell, 6 runs (cell with vacuum): from 16 s (21 atoms, 9 k-points, 8 steps) to 77 s (42 atoms, 6 k-points, 6 steps) on 16 vCPUs, summing to 5.3 min.", "r²SCAN+rVV10 single point, 7 runs (cell with vacuum): from 15 s (42 atoms, 4 k-points) to 1.7 min (56 atoms, 8 k-points) on 16 vCPUs, summing to 4.3 min.", "r²SCAN+rVV10 single point, 5 runs: from 10 s (7 atoms, 80 k-points) to 30 s (28 atoms, 4 k-points, cell with vacuum) on 4 vCPUs (Intel Xeon), summing to 87 s.", "r²SCAN+rVV10 single point with band energies, 3 runs (cell with vacuum): from 46 s (35 atoms, 16 k-points, bands at 20 k-points) to 1.7 min (56 atoms, 8 k-points, bands at 14 k-points) on 16 vCPUs (Intel Xeon), summing to 3.9 min.", "r²SCAN+rVV10 single point with band energies (7 atoms, 45 k-points, bands at 1 k-point): 5 s on 4 vCPUs (Intel Xeon).", "HSE06 single point with band energies (7 atoms, 45 k-points, bands at 8 k-points): 36 s on 16 vCPUs (Intel Xeon).", "HSE06 single point, 3 runs (4 k-points, cell with vacuum): from 22 s (21 atoms) to 3.0 min (42 atoms) on 16 vCPUs, summing to 4.0 min.", "Together these used 6.5 vCPU-hours.", "These runs were for 3 cuts of its faces together."]}}